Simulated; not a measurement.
{"formula": "BaCeCl6", "space_group": "C2/m", "property": "band gap", "method": {"name": "HSE06, without phonons or spin–orbit coupling, but for the values that name the coupling", "program": "dft", "known_error": "In our three tests on gaps that end in an empty f level, HSE06 without spin–orbit coupling lay 0 to 1.1 eV above the measured optical gap."}, "notes": ["HSE06's band edges were sought on its k-mesh, at points where the ground state's bands lie at or near their edges, and where its own levels pointed to a narrower gap. So a place that symmetry doesn't fix is usually taken from those bands, and is only rough.", "Coordinates of k are in the reciprocal axes of the conventional cell."], "caution": "The crystal's structure or ground state is in some doubt; see the notes after the results.", "values": {"band_gap_eV": 2.98, "gap_type": "indirect, but nearly direct", "valence_top_at": "near k = (0.32, 0, 0.1)", "conduction_bottom_at": "zone-boundary point k = (0.5, 0.5, 0)", "least_direct_gap_eV": 3.0, "least_direct_gap_at": "near k = (0.32, 0, 0.1)", "band_gap_with_spin_orbit_eV": 2.9}, "structure": {"cell": {"a": 8.401, "b": 8.522, "c": 7.255, "beta": 110.8}, "sites": [["Ba", "2a", 0, 0, 0], ["Ce", "2d", 0, 0.5, 0.5], ["Cl", "4i", 0.1868, 0, 0.4754], ["Cl", "8j", 0.099, 0.2964, 0.7936]], "relaxed_in": "r²SCAN+rVV10", "starting_structure": "a calculated one from the Alexandria database"}, "ground_state": {"method": "r²SCAN+rVV10", "program": "dft", "energy_above_hull_meV_per_atom": 61, "band_gap_eV": 1.65, "magnetic_order": "none"}, "notes_on_the_results": {"notes": ["The gap with spin–orbit coupling is HSE06's, less the 0.08 eV that the coupling takes from the gap in r²SCAN on this structure.", "The remaining notes are on the crystal's structure and ground state.", "The crystal's relaxation moved far from the starting structure."]}, "run_times": {"this_property": ["HSE06 single point with band energies (8 atoms, 45 k-points, bands at 7 k-points): 1.8 min on 16 vCPUs (Intel Xeon).", "r²SCAN single point, 2 runs (8 atoms): 9 s (45 k-points) and 18 s (175 k-points) on 4 vCPUs (Intel Xeon).", "r²SCAN single point with band energies, 2 runs (8 atoms, 45 k-points): 8 s (bands at 26 k-points) and 33 s (bands at 108 k-points) on 4 vCPUs (Intel Xeon).", "r²SCAN+SOC single point with band energies (8 atoms, 45 k-points, with a search for the band edges over many further k-points): 16 s on 16 vCPUs (Intel Xeon).", "Together these used 37 vCPU-minutes.", "Of these, the runs added for a study of the band edges with spin–orbit coupling (methods run: r²SCAN, r²SCAN+SOC) used 8.8 vCPU-minutes.", "A calculation may also rest on runs that weren't added for it."]}}